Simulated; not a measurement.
{"formula": "Pd3Ga", "space_group": "Cmcm", "property": "optical response and colour of a metal", "method": {"name": "r²SCAN", "program": "dft", "known_error": "In our tests on 21 metals, its reflectance near 633 nm missed the measured one by 4 percentage points in the median, but by 19 to 28 in copper, TiN and AuAl₂, and in an earlier test by 38 in VN."}, "notes": ["The spectrum is that of independent particles, without local fields or spin–orbit coupling. The free electrons' damping isn't calculated, but taken as 0.1 eV. The transitions between bands are smeared by 0.1 eV, and their lifetimes, which would smooth peaks and dips, are left out.", "A reflectance is a flat surface's at normal incidence, and the colour is that of its mirror reflection in daylight. They and ε are means over polarisations. The film is free-standing and has that mean ε, and the sunlight is AM1.5G. The sphere is far smaller than the wavelength, and a value for a range is a mean over photon energy.", "The lowest plasmon is taken as the first energy at which ε₁ rises through zero with an ε₂ under 2, or under 5 if that zero is sharp. The strongest peak of energy loss can lie far higher. Over 8 eV ε₁ often grazes zero, so the plasmon can be many eV wide, and another zero could have counted. Its energy hasn't been tested against measurement."], "caution": "The crystal's structure or ground state is in some doubt; see the notes after the results.", "values": {"unscreened_plasma_energy_of_free_electrons_eV": 5.67, "least_unscreened_plasma_energy_over_polarisations_eV": 5.15, "polarisation_of_plasmon_and_onset": "along a", "lowest_plasmon_eV": 20.39, "interband_onset_eV": null, "reflectance_percent": {"450 nm": 55, "550 nm": 60, "633 nm": 62, "650 nm": 63}, "permittivity_at_633_nm": {"ε1": -7.7, "ε2": 18}, "interband_ε2": {"0.5 eV": 40, "0.75 eV": 36, "1 eV": 33, "1.25 eV": 30, "1.5 eV": 24, "2 eV": 17, "3 eV": 9.8, "5 eV": 5.5}, "plasmonic_quality_−ε1/ε2_at_633_nm": 0.43, "colour_CIELAB": {"L*": 82, "a*": 0, "b*": 5, "C*": 5}, "sunlight_absorbed_by_an_opaque_piece_percent": 35, "daylight_through_a_10_nm_film_percent": 27, "width_of_hyperbolic_range_eV": 0.0, "absorption_of_a_small_sphere_in_water_um2_per_um3": {"400 to 700 nm": 20, "700 to 1350 nm": 4.8}, "mean_interband_ε2_from_800_to_2500_nm": 33}, "structure": {"cell": {"a": 2.883, "b": 10.586, "c": 7.734}, "sites": [["Pd", "4c", 0, 0.0401, 0.25], ["Pd", "8f", 0, 0.3682, 0.0469], ["Ga", "4c", 0, 0.7397, 0.25]], "relaxed_in": "r²SCAN", "starting_structure": "a calculated one from the Alexandria database"}, "ground_state": {"method": "r²SCAN", "program": "dft", "energy_above_hull_meV_per_atom": 20, "magnetic_order": "none"}, "notes_on_the_results": {"notes": ["The free electrons' plasma energy is 5.67 eV (6.3 along a, 5.1 along b and 5.5 along c). The plasmon is given for light polarised along a, where the crystal conducts best. That polarisation's ε₁ first rises through zero at 3.74 eV, but with an ε₂ of 6.8 that is too damped to count as a plasmon. The lowest zero that is sharp, or has little loss, is the plasmon at 20.39 eV.", "For light polarised along a, the ε₂ of the transitions between bands is already over 1 at 0.3 eV, the lowest energy that is looked at, so no onset is given. A clear window, in which it stays under 1 just above the plasmon, is looked for only where the plasmon lies under 5 eV.", "At 633 nm, depending on the polarisation, it reflects 64% along a, 60% along b and 62% along c, a contrast of 4 points.", "The absorption of a small sphere of it in water has no strong, clear peak between 0.5 and 5 eV, but rises to 72 μm² per μm³ by 5 eV. The sphere's plasmon needs ε₁ near −3.5 and a small ε₂.", "From 4.91 eV to 6.71 eV, ε₁ is negative for one polarisation and positive for another, and that is the widest of several such stretches. But to count as hyperbolic it has to be larger in size than ε₂ in both, and no such range is 0.05 eV wide. Within that stretch it comes nearest at 6.08 eV, where ε is 1.3 + 4.8i along a, −1.0 + 4.6i along b and −0.06 + 4.1i along c.", "The remaining notes are on the crystal's structure and ground state.", "Another structure of this formula, one built by analogy with a form of Pt₃Ga, in space group P4/mbm, lies 5 meV per atom below the crystal."]}, "run_times": {"this_property": ["r²SCAN single point with independent-particle optics (8 atoms, 480 k-points, 240-point k-mesh for the optics, 137 bands, k·p interpolation between the k-points): 2.4 min on 4 vCPUs (Intel Xeon)."]}}